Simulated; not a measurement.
{"material": "amorphous Fe₆₂B₂₆Si₁₂", "nominal_atomic_percent": {"B": 26.0, "Fe": 62.0, "Si": 12.0}, "how_its_cells_were_made": "The learned potential PET-OMat-S 1.0 cooled 4 melts of about 100 atoms (starting temperature 2300 to 2600 K) at 63 to 72 K/ps, with its pressure corrected to DFT's, to 45% of their starting temperature, and then to 300 K in a few ps. VASP, in r²SCAN at one k-point, with collinear spin from a ferromagnetic start, then relaxed each glass's atoms and volume at 0 K. So fast a quench leaves more disorder than a real glass has, and the composition may really crystallise or unmix.", "cell": "Number 3 of 4. One cell's values scatter about the glass's.", "atoms_in_the_cell": {"B": 26, "Fe": 62, "Si": 12}, "structure": {"method": "A learned potential's quench, relaxed in r²SCAN by VASP.", "cubic_cell_side_angstrom": 10.007, "positions_angstrom": {"B": [[2.1, 2.36, 9.8], [6.77, 1.4, 4.78], [8.53, 7.25, 3.55], [0.88, 7.15, 5.29], [8.79, 0.83, 8.03], [0.81, 2.61, 2.03], [3.42, 6.63, 0.84], [7.71, 1.9, 1.98], [7.24, 5.02, 1.62], [2.91, 4.37, 7.7], [5.13, 9.12, 8.45], [2.36, 6.1, 7.79], [0.23, 8.14, 8.9], [7.69, 0.17, 1.57], [6.19, 1.13, 6.46], [6.44, 6.39, 8.78], [8.98, 5.24, 7.58], [3.56, 4.88, 3.98], [2.34, 3.28, 1.27], [9.42, 7.59, 0.25], [7.34, 1.83, 7.68], [1.36, 9.34, 8.42], [2.41, 9.43, 7.01], [7.02, 4.79, 4.98], [7.23, 6.51, 2.61], [6.64, 8.22, 8.98]], "Fe": [[7.96, 4.86, 9.53], [7.81, 1.72, 9.79], [8.52, 1.28, 5.88], [5.95, 0.9, 2.76], [9.63, 8.81, 4.63], [3.61, 7.78, 7.36], [0.6, 0.47, 6.81], [7.03, 8.58, 2.79], [0.43, 1.19, 9.22], [8.44, 9.37, 9.78], [2.64, 6.19, 5.61], [1.02, 9.27, 0.46], [8.77, 3.55, 1.57], [4.0, 3.18, 9.53], [9.24, 2.91, 7.75], [5.74, 5.12, 3.15], [9.56, 2.84, 3.66], [5.35, 5.25, 0.33], [0.32, 5.98, 9.06], [8.52, 5.13, 3.57], [4.77, 8.97, 3.46], [9.26, 8.63, 2.07], [9.62, 1.04, 1.54], [4.82, 7.44, 9.56], [4.54, 9.87, 6.58], [0.52, 6.78, 3.47], [7.04, 3.08, 3.69], [7.02, 5.28, 7.08], [8.84, 4.06, 5.72], [0.98, 7.74, 7.09], [4.8, 1.77, 4.85], [2.39, 4.93, 9.7], [9.12, 6.0, 1.46], [7.04, 9.8, 7.79], [8.9, 6.57, 5.73], [2.34, 8.71, 5.04], [5.47, 1.27, 8.79], [5.94, 9.5, 0.52], [3.53, 4.84, 1.94], [3.09, 0.5, 8.82], [2.13, 1.15, 1.43], [0.85, 0.85, 3.95], [6.12, 7.62, 7.01], [1.39, 6.94, 1.26], [6.21, 3.15, 1.12], [3.13, 6.91, 3.19], [2.89, 3.81, 5.65], [4.59, 5.48, 7.8], [8.28, 0.6, 3.56], [0.98, 4.67, 2.16], [8.39, 7.19, 8.27], [3.46, 8.85, 1.32], [0.9, 4.78, 7.02], [4.34, 2.64, 7.13], [7.21, 7.14, 0.59], [6.64, 9.38, 5.2], [2.65, 1.19, 5.75], [6.67, 6.85, 4.67], [6.58, 3.11, 6.23], [1.9, 2.63, 7.82], [2.34, 2.94, 3.49], [2.38, 7.58, 9.27]], "Si": [[1.53, 8.89, 2.76], [6.26, 3.55, 8.62], [8.78, 8.87, 6.73], [5.23, 7.22, 1.91], [4.52, 7.63, 5.27], [4.66, 3.04, 2.93], [0.72, 2.59, 5.73], [0.87, 4.79, 4.57], [0.25, 3.67, 9.8], [5.03, 4.87, 5.51], [3.26, 0.68, 3.42], [4.42, 1.22, 0.94]]}}, "density": {"method": "The volume that VASP's r²SCAN gave after the learned potential's quench.", "known_error": "Against 31 measured amorphous metals it was 3% high on average, and its root-mean-square error in a change was 9%.", "g_per_cm3": 6.76}}